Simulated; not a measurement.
{"formula": "Ru2Sb3As", "space_group": "Pm", "property": "spin–orbit splittings at the band edges", "method": {"name": "r²SCAN with spin–orbit coupling", "program": "dft", "known_error": "In our tests on 11 semiconductors with no atom heavier than tellurium, r²SCAN's split-off energies were typically 5% under the measured ones (in Carrier and Wei, arXiv:cond-mat/0403409), while its gaps are usually too narrow, and its spin splittings have had only one test against measurement (Sakano et al., arXiv:1205.3005)."}, "notes": ["The bands, and so the gap, were made self-consistent with spin–orbit coupling, with no atom moved.", "Coordinates of k are in the reciprocal axes of the conventional cell."], "caution": "Some of these results are doubtful; see the notes after them.", "values": {"r²SCAN_gap_without_the_coupling_eV": 0.1, "r²SCAN_gap_with_the_coupling_eV": 0.1, "valence_top_at": "zone-boundary point k = (0.5, 0.5, −0.5)", "conduction_bottom_at": "near k = (0, 0.28, 0)", "valence_spin_splitting_meV": 0, "valence_spin_splitting_coefficient_α_eV_Å": 0.09, "conduction_spin_splitting_meV": 38}, "structure": {"cell": {"a": 5.848, "b": 3.167, "c": 6.598, "beta": 91.24}, "sites": [["Ru", "1a", 0, 0, 0], ["Ru", "1b", 0.4784, 0.5, 0.4829], ["Sb", "1a", 0.1669, 0, 0.6357], ["Sb", "1a", 0.8023, 0, 0.3508], ["Sb", "1b", 0.6572, 0.5, 0.8593], ["As", "1b", 0.2995, 0.5, 0.1331]], "relaxed_in": "r²SCAN", "starting_structure": "a calculated one from the Open Quantum Materials Database"}, "ground_state": {"method": "r²SCAN", "program": "dft", "energy_above_hull_meV_per_atom": 37, "magnetic_order": "none"}, "notes_on_the_results": {"notes": ["r²SCAN's gap with the coupling, 0.10 eV, is well under HSE06's with spin–orbit coupling, 0.43, which can make the spin splittings many times too large.", "Without the coupling, neither edge is a threefold level that lies clear of the other bands, so no split-off energy is given.", "Spins at the valence edge: the band's two branches lie within 1 meV of each other. Near the zone-boundary point k = (0.5, 0.5, −0.5) they part by 2αk, with a linear coefficient α of 0.09 eV Å along [0 1 0], under 0.05 roughly along [3 0 −1], and next to nothing at right angles to both. The spins keep mostly to one axis, roughly along [1 0 0]. Their component along it makes up 91% of their squared length, with each direction of k weighted by its splitting squared. Rashba's pattern makes up 78% of the spins' squared length, with the same weights.", "Spins at the conduction edge: the band's two branches lie 38 meV apart, with their spins along [1 0 1]. The edge is a valley away from the k-points at which time reversal makes them meet, so it has no linear coefficient.", "The remaining notes are on the crystal's structure and ground state.", "In r²SCAN, a gap as narrow as this crystal's is often half the real one, or less."]}, "run_times": {"this_property": ["r²SCAN+SOC single point with band energies (6 atoms, 120 k-points, with a search for the band edges over many further k-points): 18 s on 16 vCPUs (AMD EPYC)."]}}